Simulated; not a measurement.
{"formula": "TeSe", "space_group": "P1", "property": "spontaneous polarisation and its reversal", "method": {"name": "r²SCAN+rVV10, with a search for a non-polar structure from which the Berry phase could be followed, at 0 K", "program": "The DFT code, with our own scripts for that search", "known_error": "The error of these figures isn't known, since our tests against measurement counted no such run."}, "notes": ["Of four far references that were found, DFT was given only the two that a learned potential, PET-OMat, chose after relaxing each itself. No value here is the potential's.", "The search can miss a real ferroelectric, as in our tests it did NaNO₂, which reverses by turning its groups.", "The values leave out spin–orbit coupling.", "The remaining notes are on the crystal's structure and ground state.", "Without spin–orbit coupling, a narrow gap in r²SCAN+rVV10 of a compound of Sb, Te, Hg or Tl can be too wide as well as too narrow.", "With spin–orbit coupling a gap in r²SCAN+rVV10 is usually too narrow, so it needn't be nearer the real one than the gap without."], "caution": "Some of these results are doubtful; see the notes after them.", "structure": {"cell": {"a": 4.314, "b": 4.361, "c": 10.986, "alpha": 89.07, "beta": 89.46, "gamma": 61.12}, "sites": [["Te", "1a", 0, 0, 0], ["Te", "1a", 0.0043, 0.9924, 0.5149], ["Te", "1a", 0.7362, 0.7229, 0.336], ["Se", "1a", 0.5047, 0.2229, 0.1666], ["Se", "1a", 0.504, 0.23, 0.6816], ["Se", "1a", 0.7339, 0.7725, 0.8357]], "relaxed_in": "r²SCAN+rVV10", "starting_structure": "a calculated one from the Materials Project"}, "values": {"spontaneous_polarisation_μC_per_cm2": null, "switching_barrier_upper_bound_meV_per_atom": null, "polar_well_depth_upper_bound_meV_per_atom": null, "ideal_switching_field_upper_bound_MV_per_cm": null}, "ground_state": {"method": "r²SCAN+rVV10", "program": "dft", "energy_above_hull_meV_per_atom": 2, "magnetic_order": "none"}, "notes_on_the_results": {"notes": ["This run failed a check, so its figures are only in these notes, as calculated, and aren't given as values. The non-polar structure that was found is so distant that, without a firm path to it, it says little of the polar well.", "No polarisation or barrier is given. The reference is a non-polar structure halfway to the reversed crystal, but it has no gap, or one under 0.15 eV, in r²SCAN+rVV10 (whose gaps are usually too narrow). Each atom is taken straight to a nearby place of its kind in the reversed copy, so routes on which a group turns far, and most on which layers slide, aren't tried.", "Relaxed with its symmetry held, the reference has space group P-1, and came out 117 meV per atom above the crystal.", "With its own axes and origin, it has a = 4.075 Å, b = 4.091 Å, c = 10.521 Å, alpha = 92.14°, beta = 90.26° and gamma = 99.75°, with Te at 1a (0, 0, 0), Te at 2i (0.0506, 0.7841, 0.3468), Se at 1h (0.5, 0.5, 0.5) and Se at 2i (0.2753, 0.5332, 0.8459).", "Another reference, in space group R-3m, lies 126 meV per atom above the crystal. It gives no polarisation, since it has no gap, or one under 0.15 eV, in r²SCAN+rVV10 (whose gaps are usually too narrow).", "The search found only far references, which take a large shear, or a shift of over 1.2 Å for some atom or 0.56 Å as a root mean square. A real crystal may well not switch by so long a route."]}, "run_times": {"this_property": ["The learned potential PET-OMat, screening of polarisation-switching paths (6 atoms, 4 paths): 19 s on 4 vCPUs (AMD EPYC).", "r²SCAN+rVV10 relaxation, 5 runs (6 atoms): from 15 s (112 k-points, 11 steps) to 50 s (243 k-points, 13 steps) on 16 vCPUs (AMD EPYC), summing to 2.5 min.", "r²SCAN+rVV10 single point (6 atoms, 243 k-points): 9 s on 16 vCPUs (AMD EPYC).", "r²SCAN+rVV10 single point with band energies, 6 runs (6 atoms): from 7 s (144 k-points, bands at 60 k-points) to 17 s (300 k-points, bands at 713 k-points) on 16 vCPUs (AMD EPYC), summing to 73 s.", "r²SCAN+rVV10 single point with band energies (6 atoms, 144 k-points, bands at 28 k-points): 17 s on 4 vCPUs (AMD EPYC).", "Together these used 64 vCPU-minutes."]}}